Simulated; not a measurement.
{"formula": "Ca4CuIn3", "space_group": "P4/mmm", "property": "orbital make-up of the electronic states", "method": {"name": "r²SCAN, with Löwdin's projections of the states", "program": "our DFT code", "known_error": "In our tests on 61 crystals, our DFT code and VASP agreed within 0.05 eV on a centre and 1 point on a share nine times in ten, but another choice of orbitals often changes a share by 10 to 60% of itself, and typically moves a centre by 0.1 eV, or by 0.3 for an early metal's d and 0.7 for a metal's p."}, "notes": ["Our DFT code projects the states on free atoms' orbitals, made orthogonal by Löwdin's method, and our own script averages over energy, so counts and shares are approximate.", "A shell's centre is the mean energy of the middle 80% of its filled states, over all its element's atoms, and its marks are the means around their 10% and 90% points. Its count includes its share of the bonds, so a formally empty shell has one too.", "Energies are from the Fermi level, and states are counted down to −12 eV, or −17 for In 5s and In 5p. A shell may have gaps between its marks, so its centre is a mean and needn't be a level. Weight in a distant band can pull a mark far out, and the centre too.", "Densities of states are of both spins, and are converged to about 5%, except beside narrow peaks and in dips. Those at the Fermi level are averaged over about 0.1 eV, so beside a steep edge they take in its tail.", "The rest of the states lies in shells that aren't named, such as most elements' outer s, or in no orbital, as between the atoms. Most metals' empty p shells aren't projected on, so their neighbours' counts and shares take in part of that weight.", "The empty d shell of Ca is projected on for the shares, and not for the counts.", "The d shell of Ca is wide enough to take in part of the neighbours' states, so its weight at the Fermi level can be too high.", "These states are calculated without spin–orbit coupling, which would split In 5p."], "structure": {"cell": {"a": 3.701, "c": 15.63}, "sites": [["Ca", "2g", 0, 0, 0.1093], ["Ca", "2g", 0, 0, 0.3703], ["Cu", "1c", 0.5, 0.5, 0], ["In", "1d", 0.5, 0.5, 0.5], ["In", "2h", 0.5, 0.5, 0.2403]], "relaxed_in": "r²SCAN", "starting_structure": "a calculated one from the Alexandria database"}, "values": {"filled_shells": {"Cu 3d": {"electrons_per_atom": 9.9, "centre_eV": -2.54, "lower_mark_eV": -2.7, "upper_mark_eV": -2.3}, "In 5s": {"electrons_per_atom": 1.6, "centre_eV": -5.27, "lower_mark_eV": -6.7, "upper_mark_eV": -2.3}, "In 5p": {"electrons_per_atom": 2.8, "centre_eV": -1.57, "lower_mark_eV": -4.4, "upper_mark_eV": -0.3}}, "states_at_the_fermi_level_per_eV_per_atom": 0.51, "mean_states_per_eV_per_atom_in_ranges_from_the_fermi_level": {"−1.5 to 0 eV": 0.56, "−0.3 to 0 eV": 0.56, "0 to 0.3 eV": 0.46, "0 to 1.5 eV": 0.47}, "shares_at_the_fermi_level_percent": {"Ca 3d": 40, "In 5p": 38, "In 5s": 3, "Cu 3d": 2, "the rest": 16}, "states_at_the_fermi_level_per_eV_per_atom_of_its_element": {"Ca 3d": 0.42, "Cu 3d": 0.077, "In 5s": 0.039, "In 5p": 0.53}}, "ground_state": {"method": "r²SCAN", "program": "our DFT code", "energy_above_hull_meV_per_atom": 62, "magnetic_order": "none"}, "notes_on_the_results": {"notes": ["Within 1.5 eV of the Fermi level the density of states, per eV and atom and averaged over about 0.1 eV, is highest (0.67) at −1.15 eV. Within 1.5 eV of the Fermi level it is lowest (0.39) at +1.20 eV."]}, "run_times": {"this_property": ["Our DFT code, r²SCAN single point with density of states, 2 runs (8 atoms, 300 k-points, 1,620-point k-mesh for the density of states): 15 s each on 16 vCPUs (AMD EPYC).", "Of these, the runs added for the analysis of the shells (methods run: r²SCAN) used 4.0 vCPU-minutes.", "Of these, the runs added for the analysis of the Fermi level (methods run: r²SCAN) used 4.0 vCPU-minutes.", "A calculation may also rest on runs that weren't added for it."]}}